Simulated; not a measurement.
{"formula": "Ag4I2BrCl", "space_group": "I-42m", "property": "relaxed structure and formation energy", "method": {"name": "r²SCAN+rVV10", "program": "dft"}, "notes": ["A learned potential took the relaxation's first steps, and DFT finished it. No distortion of lower symmetry was looked for, except any that an order of spins or orbitals brings, so the crystal may be unstable against one.", "The values with spin–orbit coupling rest on a further run, with no atom moved. All the others leave it out.", "The hull is built from a list of measured and predicted phases of these elements, in the same method. Most of those were relaxed by a learned potential and then loosely by DFT, which in a few left the potential's cell as it was.", "In our tests the cohesive energies of 22 transition metals missed by 0.4 eV per atom on average, and a compound carries its elements' errors in proportion.", "Our list of phases has no other structure of this formula, so none was compared.", "r²SCAN+rVV10 puts Cu's and Ag's filled d levels too high, so such a compound's gap is typically 1 to 2 eV too narrow, and can close.", "With spin–orbit coupling a gap in r²SCAN+rVV10 is usually too narrow, so it needn't be nearer the real one than the gap without."], "caution": "Some of these results are doubtful; see the notes after them.", "structure": {"cell": {"a": 7.102, "c": 8.903}, "sites": [["Ag", "8i", 0.2439, 0.2439, 0.3957], ["I", "4d", 0, 0.5, 0.25], ["Br", "2a", 0, 0, 0], ["Cl", "2b", 0, 0, 0.5]], "relaxed_in": "r²SCAN+rVV10", "before_relaxation": {"source": "a calculated one from the Alexandria database", "space_group": "I-42m", "cell": {"a": 6.484, "c": 12.455}, "sites": [["Ag", "8i", 0.2433, 0.2433, 0.3834], ["I", "4d", 0, 0.5, 0.25], ["Br", "2a", 0, 0, 0], ["Cl", "2b", 0, 0, 0.5]]}}, "values": {"formation_energy_eV_per_atom": -0.361, "energy_above_hull_meV_per_atom": 51, "cohesive_energy_eV_per_atom": 2.66, "band_gap_eV": 1.72, "gap_is_direct": false, "least_direct_gap_eV": 1.73, "density_g_per_cm3": 5.92, "volume_Å3_per_atom": 28.07, "magnetic_order": "none", "formation_energy_with_spin_orbit_eV_per_atom": -0.351, "band_gap_with_spin_orbit_eV": 1.59, "least_direct_gap_with_spin_orbit_eV": 1.67, "dimensions_of_bonding": 3, "is_polar": false, "nearest_neighbours_Å": {"Ag–Cl": 2.62, "Ag–Br": 2.73, "Ag–I": 2.83}, "neighbours": {"Ag": "1 Cl at 2.62 Å, 1 Br at 2.73 Å and 2 I at 2.83 Å [AgClBrI₂, with angles of 98, 101, 125 and 139°]", "I": "4 Ag at 2.83 Å", "Br": "4 Ag at 2.73 Å", "Cl": "4 Ag at 2.62 Å"}, "shortest_distances_of_other_pairs_Å": {"Ag–Ag": 3.93}, "lowest_mixture_of_other_formulas": [{"formula": "AgI", "space_group": "P6_3mc", "share_of_atoms": 0.5, "formation_energy_eV_per_atom": -0.269, "structure_is_from": "the Materials Project"}, {"formula": "AgBr", "space_group": "Fm-3m", "share_of_atoms": 0.25, "formation_energy_eV_per_atom": -0.436, "structure_is_from": "the Materials Project"}, {"formula": "AgCl", "space_group": "Fm-3m", "share_of_atoms": 0.25, "formation_energy_eV_per_atom": -0.673, "structure_is_from": "the Materials Project"}], "energy_above_that_mixture_meV_per_atom": 51}, "notes_on_the_results": {"notes": ["The crystal's relaxation moved far from the starting structure.", "Through its 2 I, 1 Br and 1 Cl, Ag shares corners with 12 Ag (Ag–Cl/Br/I–Ag 97 to 140°).", "The formation energy is relative to fcc Ag, solid I₂, solid Br₂ and Cl₂ molecules.", "No moments survive from a start with parallel spins.", "The band gap is indirect, from a point near k = (0.27, 0, 0) to Γ. At their nearest, the two edges' k-points lie 0.24 Å⁻¹ apart. The least direct gap lies at Γ. Here k is in the reciprocal axes of the conventional cell."], "on_the_method": {"known_error": "On compounds with a large volume per atom in our tests, it missed measured formation enthalpies by 0.06 eV per atom and volumes by 1.7% on average. Its competing phases and elements may have used any of our builds. Put on one zero, their energies agreed within 0.13 meV per atom in nine of ten, but about one magnetic run in fifty ended in another state."}}, "run_times": {"relaxation_and_ground_state": ["The learned potential PET-MAD, first guess at the structure, which DFT may not use (8 atoms): 10 s on 4 vCPUs (Intel Xeon).", "r²SCAN+rVV10 single point, 3 runs (8 atoms): from 9 s (3×3×3 k-mesh) to 20 s (192 k-points) on 4 vCPUs (Intel Xeon), summing to 45 s.", "r²SCAN+rVV10 relaxation, 2 runs (8 atoms): 12 s (75 k-points, 2 steps) and 34 s (36 k-points, 12 steps) on 4 vCPUs (Intel Xeon).", "r²SCAN+rVV10 single point with band energies, 2 runs (8 atoms, 75 k-points): 13 s (bands at 10 k-points) and 17 s (bands at 35 k-points) on 4 vCPUs (Intel Xeon).", "r²SCAN+rVV10+SOC single point with band energies (8 atoms, 3×3×3 k-mesh, bands at 8 k-points): 28 s on 4 vCPUs (Intel Xeon).", "r²SCAN+rVV10+SOC single point with band energies (8 atoms, 3×3×3 k-mesh, with a search for the band edges over many further k-points): 5 s on 16 vCPUs (AMD EPYC).", "Together these used 12 vCPU-minutes."]}}